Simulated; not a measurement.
{"title": "PH₂C(CH₃)₃(g) → PHC(CH₃)₃* + H*, at two neighbouring rebonded atoms at a step's foot (bare Si and bare Si) on otherwise H-covered Si(001)-2×1 with rebonded SB steps", "sort": "dissociative adsorption", "process": "epitaxy on Si from the vapour, or its doping, pretreatment or contamination", "equation": "PH₂C(CH₃)₃(g) → PHC(CH₃)₃* + H*", "surface": "H-covered Si(001)-2×1 with rebonded SB steps: a strip of the top layer, three dimers long, that repeats every eight surface spacings. The steps cross its dimer rows, and the lower terrace's first atoms are bonded to their edges. Each dangling bond bears H, except at the reacting site. The site is two neighbouring rebonded atoms at a step's foot (Si and Si), which are bare. What it costs to uncover a site isn't counted. In the equation, * marks a group on the surface.", "molecules": ["tert-butylphosphine"], "series": [{"series": "dissociative adsorption, as the face changes (reaction: PH₂C(CH₃)₃(g) → PHC(CH₃)₃* + H*; crystal: Si; cover of the other sites: H)", "what_changes": "the face", "here": "(001)-2×1 with rebonded SB steps, at two neighbouring rebonded atoms at a step's foot (bare Si and bare Si)"}, {"series": "dissociative adsorption, as the reaction changes (crystal: Si; face: (001)-2×1 with rebonded SB steps; cover of the other sites: H; at two neighbouring rebonded atoms at a step's foot (bare Si and bare Si))", "what_changes": "the reaction", "here": "PH₂C(CH₃)₃(g) → PHC(CH₃)₃* + H*"}], "method": {"slab": "The slab has 7 atomic layers, and was built at the bulk's r²SCAN+rVV10 lattice constants. Its lowest two layers are held, as is the underside's ending of H. The top's reconstruction and cover were chosen, and weren't tested against others. For this record DFT relaxed all but the 128 held atoms of the slab's 294 (Si₂₀₄H₉₀), in a periodic cell of 15.37 by 30.75 Å at 90° (4.73 nm²) that is 27.5 Å high.", "dft": "Plane-wave PAW DFT in our DFT code, with a cutoff of 510 eV (around which the plane waves fade out), the single k-point (0.25, 0.25), Gaussian smearing of 0.02 eV and a dipole correction. Each gas is one molecule in a box, at the same cutoff. Structures were converged on r²SCAN+rVV10's own forces, to 0.03 eV/Å unless a doubt says otherwise, by our optimiser, in which a learned potential only chooses the next point. Each energy is then a single point with a search for lower electronic states, magnetic ones included. The values in HSE06-D3(BJ), rev-vdW-DF2 and RPBE are such single points on r²SCAN+rVV10's structures, and not those methods' own minima or saddles. RPBE has no dispersion term, so can put a state that dispersion binds, as it does a large adsorbed molecule, far too high.", "search": "Paths were searched with the potential PET-MAD (PET-MAD-S 1.6, learned from r²SCAN without spin), with D3(BJ) added. From 2 choices of reacting atoms it relaxed 112 poses with the bonds half made, tried to climb from 16 of them to saddles, and drove the bonds from 10 other starts, and found 22 paths, repeats included. 3 of the lowest paths were then tried in DFT. The record gives one that runs downhill from the gas if there is one, and otherwise the lowest, preferring those without side reactions. Each saddle has a negative curvature in DFT, and was followed down on both sides. A lower path, or another reaction altogether, may exist. Any barrier between the gas and the path's start wasn't searched for in DFT.", "zero_point_terms": "They are harmonic, from the vibrations of 11 atoms at and around the reacting bonds, with all the others held. Each is for r²SCAN+rVV10's own states, and needn't suit a method whose value is between others. None is given for a value whose free molecule isn't wholly among those atoms."}, "known_errors": ["This sort of step missed our check against measurements. Against 3 measured activation energies of hydrides' and HCl's sticking on Si(001) and Ge(001), with zero-point terms added and the lowest of our mechanisms for each, r²SCAN+rVV10 was off by 0.33 eV on average (98% of their mean size), and too low in each. On the same structures the error was 0.26 eV (77%) in HSE06-D3(BJ), 0.21 eV (62%) in rev-vdW-DF2, 0.19 eV (57%) in RPBE. An apparent activation energy of sticking is only a rough measure of the saddle's energy from the gas.", "In 94 random steps of this kind, a second search with two to four times the tries found a path more than 0.1 eV lower, or one with no barrier, in 6, where barriers averaged 1.0 eV. Six slower ones hadn't ended, and neither search can find a mechanism that wasn't among its routes.", "On our structures, mostly of non-metals, VASP's single points repeated 133 of r²SCAN+rVV10's barriers to 0.008 eV on average (1% of their mean size), and 159 reaction energies to 0.012 eV (1%). A finer k-mesh moved such values by under 0.01 eV on average (under 1%), and by 0.17 eV at most.", "Energies are electronic ones, extrapolated to no smearing, with no zero-point, thermal or entropy terms and no spin–orbit coupling. They hold for this slab and coverage, and the slab's size wasn't varied for this case."], "reacting_bonds": {"site_and_mechanism": "PHC(CH₃)₃ goes to a surface Si atom and H to the other", "bonds_to_form": ["P295–Si24", "H309–Si23"], "bonds_to_break": ["P295–H309"]}, "outcome": "One saddle was found on the path.", "values": [{"quantity": "barrier", "definition": "The energy of the saddle less that of the path's start.", "eV": {"r²SCAN+rVV10": 0.18, "HSE06-D3(BJ)": 0.23, "rev-vdW-DF2": 0.2, "RPBE": 0.2}, "agreement": "The slab's 3 methods with dispersion span 0.05 eV, or 28% of r²SCAN+rVV10's value.", "zero_point_term_to_add_eV": {"r²SCAN+rVV10": -0.11}}, {"quantity": "saddle's energy from the gas", "definition": "The energy of the saddle less that of the reactants apart. It's negative where the saddle lies below the gas's level.", "eV": {"r²SCAN+rVV10": -1.44, "HSE06-D3(BJ)": -1.63, "rev-vdW-DF2": -1.49, "RPBE": -0.55}, "agreement": "The slab's 3 methods with dispersion agree on the sign, and span 0.19 eV, or 13% of r²SCAN+rVV10's value. RPBE, without dispersion, has the same sign as r²SCAN+rVV10."}, {"quantity": "reverse barrier", "definition": "The energy of the saddle less that of the path's end.", "eV": {"r²SCAN+rVV10": 1.37, "HSE06-D3(BJ)": 1.34, "rev-vdW-DF2": 1.3, "RPBE": 1.31}, "agreement": "The slab's 3 methods with dispersion span 0.07 eV, or 5% of r²SCAN+rVV10's value.", "zero_point_term_to_add_eV": {"r²SCAN+rVV10": -0.08}}, {"quantity": "adsorption energy", "definition": "The energy of the path's start less that of the reactants apart. It's negative where the gas binds. In that state Si24–P295 formed already, though none of the step's bonds has parted. Only places near the reacting sites were searched.", "eV": {"r²SCAN+rVV10": -1.63, "HSE06-D3(BJ)": -1.86, "rev-vdW-DF2": -1.69, "RPBE": -0.75}, "agreement": "The slab's 3 methods with dispersion agree on the sign, and span 0.23 eV, or 14% of r²SCAN+rVV10's value. RPBE, without dispersion, has the same sign as r²SCAN+rVV10."}, {"quantity": "reaction energy", "definition": "The energy of the path's end less that of the reactants apart. It's negative where the step releases energy. The product is the minimum in which this path ends, and may not be the lowest.", "eV": {"r²SCAN+rVV10": -2.82, "HSE06-D3(BJ)": -2.96, "rev-vdW-DF2": -2.79, "RPBE": -1.85}, "agreement": "The slab's 3 methods with dispersion agree on the sign, and span 0.17 eV, or 6% of r²SCAN+rVV10's value. RPBE, without dispersion, has the same sign as r²SCAN+rVV10."}], "rate_constants": {"about": "log₁₀ of rates in s⁻¹ over one saddle at one site, by harmonic transition-state theory. Each takes its method's energies, and r²SCAN+rVV10's quantum vibrations of the atoms that the zero-point terms cover, with those under 50 cm⁻¹ raised to that. The spread is that of the methods with dispersion. It isn't the whole error, since tunnelling, other paths, anharmonic motion and the other atoms' entropy are left out. None is given where a barrier is too low for the theory, or from a molecule that the method binds by under 3kT. They haven't been checked against measurements, and aren't rates of growth or etching.", "tables": [{"of": "From the path's start over the saddle. The molecule can desorb instead, so this doesn't rank gases by how readily they react.", "rates": [{"celsius": 400, "log10_per_second": {"r²SCAN+rVV10": 12.1, "HSE06-D3(BJ)": 11.8, "rev-vdW-DF2": 12.0, "RPBE": 12.0}, "spread_in_decades": 0.3}, {"celsius": 600, "log10_per_second": {"r²SCAN+rVV10": 12.3, "HSE06-D3(BJ)": 12.0, "rev-vdW-DF2": 12.2, "RPBE": 12.2}, "spread_in_decades": 0.3}, {"celsius": 800, "log10_per_second": {"r²SCAN+rVV10": 12.4, "HSE06-D3(BJ)": 12.2, "rev-vdW-DF2": 12.3, "RPBE": 12.3}, "spread_in_decades": 0.2}, {"celsius": 1000, "log10_per_second": {"r²SCAN+rVV10": 12.5, "HSE06-D3(BJ)": 12.3, "rev-vdW-DF2": 12.5, "RPBE": 12.4}, "spread_in_decades": 0.2}]}, {"of": "Backwards from the path's end over the saddle.", "rates": [{"celsius": 400, "log10_per_second": {"r²SCAN+rVV10": 3.2, "HSE06-D3(BJ)": 3.5, "rev-vdW-DF2": 3.7, "RPBE": 3.7}, "spread_in_decades": 0.5}, {"celsius": 600, "log10_per_second": {"r²SCAN+rVV10": 5.5, "HSE06-D3(BJ)": 5.7, "rev-vdW-DF2": 5.9, "RPBE": 5.9}, "spread_in_decades": 0.4}, {"celsius": 800, "log10_per_second": {"r²SCAN+rVV10": 6.9, "HSE06-D3(BJ)": 7.1, "rev-vdW-DF2": 7.3, "RPBE": 7.2}, "spread_in_decades": 0.4}, {"celsius": 1000, "log10_per_second": {"r²SCAN+rVV10": 7.9, "HSE06-D3(BJ)": 8.0, "rev-vdW-DF2": 8.2, "RPBE": 8.2}, "spread_in_decades": 0.3}]}]}, "notes": ["In the potential, 3 of the 22 paths that were found reached the product with no saddle."], "states": {"about": "All of these are r²SCAN+rVV10's, unless a key names another method. An atom's number is its place in the cell, and a bonded neighbour is any atom within about 1.3 times the sum of the covalent radii, which at a saddle can be a mere contact. Energies count from the surface before the step, with any arriving gas far away. An imaginary wavenumber is from DFT's curvature along a direction that the optimiser's model gave, so its size is a lower limit. Stiff vibrations are the harmonic ones above 1300 cm⁻¹, of the atoms around the reacting bonds alone. Bader's charges are left out where their basins were doubtful, and on a slab with covalent bonds between like atoms, where their signs can mislead. Löwdin's are on another scale, and are too positive by the electrons that their orbitals miss, as their mean shows. Atoms' moments are Hirshfeld's. A slab's gap and edges are those of the whole thin slab at its k-points, surface states and underside included, so they aren't the material's own. Those points omit Γ, so they can overstate even the slab's gap, and serve only to compare states. Where a molecule has no bound empty level, its LUMO is a state of its box. The dipole is the whole cell's, and is positive where its positive end is on top.", "in_order": [{"state": "the surface before the step", "is": "a minimum", "bonded_neighbours_Å": {"Si23": "Si55 2.37, Si54 2.38, Si27 2.50", "Si24": "Si55 2.37, Si56 2.38, Si28 2.50"}, "loewdin_charges_e": {"Si23": 0.04, "Si24": 0.04, "mean of all atoms": 0.04}, "moments_muB": {"cell": 0.0, "Si24": 0.59, "Si23": -0.59}, "gap_eV": {"r²SCAN+rVV10": 1.2, "HSE06-D3(BJ)": 1.56}, "band_edges_from_the_vacuum_eV": {"r²SCAN+rVV10": {"highest_filled": -5.09, "lowest_empty": -3.89}, "HSE06-D3(BJ)": {"highest_filled": -5.27, "lowest_empty": -3.71}}, "dipole_e_Å": 0.45}, {"state": "the arriving gas", "is": "a molecule of PC₄H₁₁", "lengths_Å": {"P295–H309": 1.42}, "stiff_vibrations_per_cm": [2367, 2375], "bonded_neighbours_Å": {"P295": "H310 1.42, H309 1.42, C296 1.88", "H309": "P295 1.42"}, "loewdin_charges_e": {"P295": 0.2, "H309": 0.01, "mean of all atoms": 0.03}, "homo_lumo_gap_eV": {"r²SCAN+rVV10": 5.8, "HSE06-D3(BJ)": 6.06}}, {"state": "the path's start", "is": "a minimum", "energy_eV": -1.63, "lengths_Å": {"P295–Si24": 2.27, "H309–Si23": 3.4, "P295–H309": 1.41}, "stiff_vibrations_per_cm": [2433, 2450], "bonded_neighbours_Å": {"Si23": "Si55 2.42, Si54 2.44, Si27 2.59", "Si24": "P295 2.27, Si55 2.39, Si56 2.39, Si28 2.51", "P295": "H309 1.41, H310 1.41, C296 1.84, Si24 2.27", "H309": "P295 1.41"}, "loewdin_charges_e": {"Si23": -0.26, "Si24": 0.09, "P295": 0.61, "H309": 0.06, "mean of all atoms": 0.04}, "gap_eV": {"r²SCAN+rVV10": 0.9, "HSE06-D3(BJ)": 1.3}, "dipole_e_Å": 1.19}, {"state": "the saddle", "is": "a saddle", "energy_eV": -1.44, "lengths_Å": {"P295–Si24": 2.24, "H309–Si23": 1.95, "P295–H309": 1.63}, "angles_deg": {"H309–P295–Si24": 98, "P295–H309–Si23": 145}, "imaginary_wavenumber_per_cm": 656, "stiff_vibrations_per_cm": [2413], "bonded_neighbours_Å": {"Si23": "Si55 2.41, Si54 2.44, Si27 2.55", "Si24": "P295 2.24, Si55 2.40, Si56 2.41, Si28 2.50", "P295": "H310 1.41, H309 1.63, C296 1.86, Si24 2.24", "H309": "P295 1.63"}, "loewdin_charges_e": {"Si23": -0.16, "Si24": 0.09, "P295": 0.45, "H309": 0.02, "mean of all atoms": 0.04}, "gap_eV": {"r²SCAN+rVV10": 1.05, "HSE06-D3(BJ)": 1.44}, "dipole_e_Å": 1.02}, {"state": "the path's end", "is": "a minimum", "energy_eV": -2.82, "lengths_Å": {"P295–Si24": 2.26, "H309–Si23": 1.49, "P295–H309": 3.64}, "stiff_vibrations_per_cm": [2163, 2348], "bonded_neighbours_Å": {"Si23": "H309 1.49, Si55 2.38, Si54 2.40, Si27 2.50", "Si24": "P295 2.26, Si55 2.39, Si56 2.41, Si28 2.50", "P295": "H310 1.42, C296 1.88, Si24 2.26", "H309": "Si23 1.49"}, "loewdin_charges_e": {"Si23": 0.17, "Si24": 0.14, "P295": 0.14, "H309": -0.05, "mean of all atoms": 0.04}, "gap_eV": {"r²SCAN+rVV10": 1.42, "HSE06-D3(BJ)": 1.86}, "dipole_e_Å": 0.62}]}, "structures": {"about": "Positions in Å of the reacting groups and the atoms that hold them, with the vacuum along +z. The slab is periodic in its plane, so two bonded atoms may be printed a cell apart. The minima and saddles are r²SCAN+rVV10's.", "the path's start": "Si23 7.70 10.52 14.09; Si24 11.46 10.69 13.52; Si27 7.75 13.06 13.60; Si28 11.46 13.19 13.51; Si54 5.86 9.90 12.61; Si55 9.45 9.87 12.54; Si56 13.48 9.87 12.54; P295 11.38 10.33 15.77; C296 11.35 8.64 16.52; C297 12.67 7.96 16.15; H298 12.69 6.96 16.58; H299 12.79 7.85 15.07; H300 13.53 8.51 16.54; C301 11.22 8.80 18.04; H302 11.21 7.81 18.49; H303 12.06 9.35 18.46; H304 10.30 9.31 18.31; C305 10.14 7.90 15.95; H306 10.09 6.91 16.41; H307 9.21 8.43 16.15; H308 10.23 7.76 14.87; H309 10.25 11.00 16.29; H310 12.44 11.00 16.41", "the saddle": "Si23 7.75 10.57 13.97; Si24 11.45 10.69 13.62; Si27 7.77 13.09 13.58; Si28 11.46 13.18 13.51; Si54 5.84 9.88 12.62; Si55 9.51 9.89 12.47; Si56 13.47 9.86 12.59; P295 10.68 10.37 15.70; C296 10.83 8.71 16.53; C297 12.26 8.19 16.40; H298 12.34 7.23 16.91; H299 12.54 8.04 15.35; H300 12.98 8.88 16.85; C301 10.45 8.90 18.00; H302 10.47 7.93 18.50; H303 11.15 9.56 18.52; H304 9.44 9.31 18.11; C305 9.84 7.77 15.84; H306 9.90 6.78 16.30; H307 8.81 8.13 15.94; H308 10.06 7.66 14.78; H309 9.09 10.50 15.39; H310 11.26 11.28 16.61", "the path's end": "Si23 7.71 10.64 13.74; Si24 11.50 10.67 13.76; Si27 7.75 13.14 13.57; Si28 11.47 13.15 13.54; Si54 5.77 9.88 12.56; Si55 9.61 9.86 12.54; Si56 13.45 9.88 12.57; P295 11.23 10.49 15.99; C296 11.46 8.69 16.51; C297 12.73 8.06 15.96; H298 12.84 7.03 16.33; H299 12.71 8.01 14.86; H300 13.62 8.62 16.26; C301 11.51 8.70 18.04; H302 11.60 7.67 18.41; H303 12.38 9.26 18.40; H304 10.61 9.14 18.47; C305 10.22 7.92 16.04; H306 10.25 6.90 16.43; H307 9.30 8.40 16.40; H308 10.17 7.86 14.95; H309 7.70 10.15 15.15; H310 12.54 10.96 16.30"}, "run_times": ["relaxations with the learned potential PET-MAD and D3(BJ) (294 atoms): 71 s on 8 vCPUs (AMD EPYC).", "r²SCAN+rVV10 relaxation in our DFT code, with the learned potential PET-MAD choosing the steps, 4 runs (294 atoms): 147 to 1,146 s each on 16 vCPUs (AMD EPYC, Intel Xeon).", "a run of our DFT code that needed more memory, 5 runs (294 to 310 atoms): 116 to 494 s each on 16 vCPUs (AMD EPYC, Intel Xeon).", "r²SCAN+rVV10 single point in our DFT code, with a search for lower electronic states, 11 runs (294 to 310 atoms): 301 to 1,131 s each on 32 vCPUs (AMD EPYC, Intel Xeon).", "search for the step's paths with the learned potential PET-MAD and D3(BJ) (310 atoms): 2,354 s on 16 vCPUs (Intel Xeon).", "r²SCAN+rVV10 relaxation in our DFT code, with the learned potential PET-MAD choosing the steps, 4 runs (294 to 310 atoms): 691 to 1,689 s each on 32 vCPUs (AMD EPYC, Intel Xeon).", "r²SCAN+rVV10 relaxation of a molecule in our DFT code, with the learned potential PET-MAD choosing the steps (16 atoms): 19 s on 8 vCPUs (AMD EPYC).", "r²SCAN+rVV10 single point of a molecule in our DFT code, with a search for lower electronic states (16 atoms): 26 s on 8 vCPUs (AMD EPYC).", "r²SCAN+rVV10 search for saddles and their ends in our DFT code, with the learned potential PET-MAD choosing the steps (310 atoms): 13,211 s on 32 vCPUs (Intel Xeon).", "rev-vdW-DF2 single point of a molecule in our DFT code, with a search for lower electronic states (16 atoms): 16 s on 8 vCPUs (AMD EPYC).", "RPBE single point of a molecule in our DFT code, with a search for lower electronic states (16 atoms): 11 s on 8 vCPUs (AMD EPYC).", "HSE06-D3(BJ) single point of a molecule in our DFT code, with a search for lower electronic states (16 atoms): 23 s on 8 vCPUs (AMD EPYC).", "rev-vdW-DF2 single point in our DFT code, with a search for lower electronic states (294 atoms): 309 s on 32 vCPUs (AMD EPYC).", "RPBE single point in our DFT code, with a search for lower electronic states (294 atoms): 213 s on 32 vCPUs (AMD EPYC).", "HSE06-D3(BJ) single point in our DFT code, with a search for lower electronic states (294 atoms): 51 s on one H200.", "rev-vdW-DF2 single points on 3 structures in our DFT code, with a search for lower electronic states (310 atoms): 1,000 s on 32 vCPUs (Intel Xeon).", "RPBE single points on 3 structures in our DFT code, with a search for lower electronic states (310 atoms): 2,276 s on 16 vCPUs (AMD EPYC 9755).", "HSE06-D3(BJ) single points on 3 structures in our DFT code, with a search for lower electronic states (310 atoms): 14,226 s on 32 vCPUs (Intel Xeon).", "r²SCAN+rVV10 force constants by finite differences in our DFT code, 3 runs (310 atoms): 2,754 to 7,233 s each on 16 vCPUs (AMD EPYC, Intel Xeon).", "r²SCAN+rVV10 force constants by finite differences in our DFT code (16 atoms): 73 s on 8 vCPUs (AMD EPYC).", "r²SCAN+rVV10 force constants by finite differences in our DFT code (294 atoms): 4,057 s on 32 vCPUs (AMD EPYC)."]}